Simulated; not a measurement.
{"formula": "FeNi2GaN", "space_group": "P4/mmm", "property": "relaxed structure and formation energy", "method": {"name": "r²SCAN", "program": "dft", "known_error": "On magnetic metals in our tests, it missed measured formation enthalpies by 0.08 eV per atom and volumes by 2% on average. Its competing phases and elements may have used any of our builds. Put on one zero, their energies agreed within 0.13 meV per atom in nine of ten, but about one magnetic run in fifty ended in another state."}, "notes": ["A learned potential took the relaxation's first steps, and DFT finished it. No distortion of lower symmetry was looked for, except any that an order of spins or orbitals brings, so the crystal may be unstable against one.", "The hull is built from a list of measured and predicted phases of these elements, in the same method. Most of those were relaxed by a learned potential and then loosely by DFT, which in a few left the potential's cell as it was.", "In our tests the cohesive energies of 22 transition metals missed by 0.4 eV per atom on average, and a compound carries its elements' errors in proportion.", "The states at the Fermi level are averaged over about 0.1 eV.", "Our list of phases has no other structure of this formula, so none was compared.", "r²SCAN can give a metal moments that are too large, or that the real one lacks, and can choose the wrong order."], "structure": {"cell": {"a": 3.759, "c": 3.776}, "sites": [["Fe", "1a", 0, 0, 0], ["Ni", "2e", 0, 0.5, 0.5], ["Ga", "1c", 0.5, 0.5, 0], ["N", "1b", 0, 0, 0.5]], "relaxed_in": "r²SCAN", "before_relaxation": {"source": "a calculated one from the Alexandria database", "space_group": "P4/mmm", "cell": {"a": 3.788, "c": 3.784}, "sites": [["Fe", "1a", 0, 0, 0], ["Ni", "2e", 0, 0.5, 0.5], ["Ga", "1c", 0.5, 0.5, 0], ["N", "1b", 0, 0, 0.5]]}}, "values": {"formation_energy_eV_per_atom": -0.176, "energy_above_hull_meV_per_atom": 158, "cohesive_energy_eV_per_atom": 4.5, "band_gap_eV": 0.0, "states_at_fermi_level_per_eV_per_atom": 0.2, "unenhanced_sommerfeld_coefficient_mJ_per_K2_per_mol_of_atoms": 0.48, "density_g_per_cm3": 8.0, "volume_Å3_per_atom": 10.67, "magnetic_order": "ferromagnetic", "kind_of_order_is_decided_in_this_method": true, "net_moment_μB_per_formula_unit": 2.2, "dimensions_of_bonding": 3, "is_polar": false, "nearest_neighbours_Å": {"Ni–N": 1.88, "Fe–N": 1.89, "Fe–Ga": 2.66}, "neighbours": {"Fe": "2 N at 1.89 Å (180° apart), 4 Ga at 2.66 Å and 8 Ni at 2.66 Å", "Ni": "2 N at 1.88 Å (180° apart), 4 Ni at 2.66 Å, 4 Fe at 2.66 Å and 4 Ga at 2.66 Å", "Ga": "4 Fe at 2.66 Å and 8 Ni at 2.66 Å [cuboctahedron]", "N": "4 Ni at 1.88 Å and 2 Fe at 1.89 Å [NNi₄Fe₂ octahedron]"}, "shortest_distances_of_other_pairs_Å": {"Fe–Fe": 3.76, "Ga–Ga": 3.76}, "lowest_mixture_of_other_formulas": [{"formula": "FeNi3", "space_group": "Pm-3m", "share_of_atoms": 0.4, "formation_energy_eV_per_atom": -0.13, "structure_is_from": "the Materials Project"}, {"formula": "GaN", "space_group": "P6_3mc", "share_of_atoms": 0.4, "formation_energy_eV_per_atom": -0.653, "structure_is_from": "the Materials Project"}, {"formula": "FeNi", "space_group": "P4/mmm", "share_of_atoms": 0.2, "formation_energy_eV_per_atom": -0.105, "structure_is_from": "the Materials Project"}], "energy_above_that_mixture_meV_per_atom": 158}, "notes_on_the_results": {"notes": ["The formation energy is relative to ferromagnetic bcc Fe, ferromagnetic fcc Ni, α-Ga and N₂ molecules.", "Its electrons could fill whole bands, but these overlap the next by at least 0.92 eV."]}, "run_times": {"relaxation_and_ground_state": ["The learned potential PET-OMat, first guess at the structure, which DFT may not use (5 atoms): 7 s on 4 vCPUs (Intel Xeon).", "r²SCAN single point, 16 runs: from 6 s (5 atoms, 864 k-points, light settings) to 29 s (10 atoms, 800 k-points, spin-polarised) on 4 vCPUs (Intel Xeon), summing to 4.8 min.", "r²SCAN single point, 2 runs (20 atoms, spin-polarised): 18 s (256 k-points, light settings) and 42 s (400 k-points) on 16 vCPUs (Intel Xeon).", "r²SCAN relaxation (5 atoms, 686 k-points, spin-polarised, 5 steps): 22 s on 4 vCPUs (Intel Xeon).", "r²SCAN relaxation, 4 runs (spin-polarised): from 10 s (10 atoms, 384 k-points, 4 steps) to 38 s (20 atoms, 196 k-points, 5 steps) on 16 vCPUs, summing to 79 s.", "r²SCAN single point (10 atoms, 7×7×7 k-mesh, spin-polarised, light settings): 27 s on 4 vCPUs (Intel Xeon).", "r²SCAN single point with band energies (5 atoms, 1,600 k-points, bands at 354 k-points, spin-polarised): 13 s on 16 vCPUs (Intel Xeon).", "Together these used 64 vCPU-minutes."]}}